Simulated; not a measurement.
{"formula": "Zn3N2", "space_group": "Ia-3", "property": "surface energy and band edges", "of": {"face": "(1 0 0)", "termination": "half a plane of Zn, with half a plane of N at 0.79 Å, half a plane of N at 0.99 Å, half a plane of N at 1.19 Å, half a plane of Zn at 1.97 Å and 2 Zn at 2.22 Å beneath it as cut"}, "method": {"name": "r²SCAN on a slab, with HSE06 for the band edges that are marked so", "program": "our DFT code", "known_error": "In our tests on ten faces, ionisation energies were on average 0.4 eV off in HSE06 and 0.8 in r²SCAN, and up to 1.1 and 1.7 too low (MgO), and seven faces' affinities 0.3 and 0.4 eV off on average, and up to 0.9 and 1.2; the surface energy is untested."}, "notes": ["The cut isn't flat, but goes round some atoms.", "The cut breaks 25.4 Zn–N (1.99 to 2.28 Å) bonds per nm², for the two new faces together.", "The slab is bare and stoichiometric. A learned potential (PET-OMat) chose its cut and starting positions, from which r²SCAN relaxed it, with its middle held. A reconstruction may have been missed."], "caution": "Some of these results are doubtful; see the notes after them.", "structure": {"cell": {"a": 9.716}, "sites": [["Zn", "48e", 0.0997, 0.1484, 0.6234], ["N", "8a", 0, 0, 0], ["N", "24d", 0.2706, 0, 0.25]], "relaxed_in": "r²SCAN", "starting_structure": "a calculated one from the Materials Project", "slab": {"atoms": 200, "thickness_A": 24.3, "surface_cell": {"a": 9.72, "b": 9.72, "gamma": 90.0}}}, "values": {"surface_energy_J_per_m2": 1.19, "ionisation_energy_eV": 4.17, "electron_affinity_eV": 4.05, "ionisation_energy_hse06_eV": 4.37, "electron_affinity_hse06_eV": 3.45, "gap_at_face_eV": 0.12, "tensile_surface_stress_averaged_over_directions_N_per_m": -0.8, "outer_atoms_move_out_from_slab_middle_A": {"Zn": -0.71}}, "ground_state": {"method": "r²SCAN", "program": "our DFT code", "energy_above_hull_meV_per_atom": 0, "magnetic_order": "none"}, "notes_on_the_results": {"notes": ["Relaxing moves Zn atoms by up to 1.2 Å, so the values are of a face that has rearranged, and may no longer end as it was cut.", "HSE06 changes the step in potential across the face by 0.4 eV, far more than usual, so its band edges are less sure.", "The remaining notes are on the crystal's structure and ground state.", "Only estimates put some other structures of this formula higher, so one may still be lower. They rest partly on a stored DFT result in ABINIT's r²SCAN, shifted by a fit to the scale of our DFT code's r²SCAN, and partly on a structure that a learned potential relaxed, and DFT didn't.", "In r²SCAN, a gap as narrow as this crystal's is often half the real one, or less."]}, "run_times": {"this_property": ["The learned potential PET-OMat, first guess at the structure, which DFT may not use (40 atoms): 9 s on 4 vCPUs (AMD EPYC).", "The learned potential PET-OMat, screening and relaxations of candidate slabs, 4 runs: from 1.7 min (at most 128 atoms, 1 face) to 6.8 min (at most 200 atoms, 6 faces) on 16 vCPUs, summing to 15 min.", "Our DFT code, r²SCAN relaxation in a fixed cell, 6 runs (cell with vacuum, 5 steps): from 51 s (80 atoms, 9 k-points) to 2.2 min (200 atoms, 9 k-points) on 16 vCPUs (AMD EPYC), summing to 8.5 min.", "Our DFT code, r²SCAN single point, 12 runs: from 12 s (40 atoms, 108 k-points) to 6.5 min (120 atoms, 49 k-points, cell with vacuum) on 16 vCPUs (AMD EPYC), summing to 20 min.", "Our DFT code, r²SCAN single point, 2 runs (40 atoms): 76 s (80 k-points) and 77 s (63 k-points) on 4 vCPUs (AMD EPYC).", "Our DFT code, r²SCAN single point with band energies, 3 runs (cell with vacuum): from 3.2 min (120 atoms, 16 k-points, bands at 20 k-points) to 4.0 min (240 atoms, 9 k-points, bands at 6 k-points) on 16 vCPUs (AMD EPYC), summing to 11 min.", "Our DFT code, r²SCAN single point with band energies, 2 runs (40 atoms, bands at 1 k-point): 18 s (32 k-points) and 22 s (4×4×4 k-mesh) on 4 vCPUs (AMD EPYC).", "Our DFT code, HSE06 single point (40 atoms, 32 k-points): 46 s on 16 vCPUs (AMD EPYC).", "Our DFT code, HSE06 single point with band energies (40 atoms, 32 k-points, bands at 2 k-points): 46 s on 32 vCPUs (AMD EPYC).", "Our DFT code, HSE06 single point, 2 runs (4 k-points, cell with vacuum): 1.9 min (80 atoms) and 4.2 min (120 atoms) on 16 vCPUs (AMD EPYC).", "Together these used 17 vCPU-hours.", "These runs were for 3 cuts of its faces together."]}}